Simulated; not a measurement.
{"what": "The least recoil energy that knocks HfF(OH₂) off a surface, as in sputtering and in the ion step of plasma atomic layer etching", "surface": "amorphous HfO₂ with 6.7 OH per nm², then modified (added HF: 1 in the cell, or 0.8 per nm²)", "kick": "It's given to the group HfF(OH₂), led by its Hf, along the outward normal. All its atoms get the same velocity, whereas a real collision usually hits one. Of a recoil of the Hf alone, only 83% would be the motion of the group as a whole, so its threshold could be quite different.", "series": "Other records change the material, its ending, the modifier, its coverage, the kicked atoms or the angle.", "method": "Born–Oppenheimer molecular dynamics in plane-wave PAW DFT, with r²SCAN in VASP, a cutoff of 400 eV and no dipole correction. It has Γ alone, Gaussian smearing of 0.08 eV, whose free energy it follows, and the PAW files F, H, Hf_pv and O.", "search": "The kicked atoms are given one common velocity, and the rest start still, at 0 K. Velocity Verlet moves them on VASP's forces, with no thermostat and a time step that keeps each move under about 0.1 Å. As bonds stretch, the electrons are solved again from spin-polarised starts, and a lower state is taken. A trial near the threshold then goes back to about where that state became the lower. The energy that it still gains is added to the outward motion of the kicked atoms and their ligands. A trial ends once the leading atom has turned back, or has come clear, with whatever it carries, by 2.5 Å more than the covalent radii's sum and at least 4 Å, or by 0.8 Å less once it's over the whole slab and pulled by under 0.2 eV/Å. One that does neither in 1.6 ps or 700 steps, or that nears the slab's next image, counts as not leaving. One that is clear counts as leaving if it has energy to spare. That is its kinetic energy along the normal, less the binding that remains and the numerical drift of the total energy, of which a hot molecule, or one with atoms that weren't kicked, is charged only its rise's share. The binding comes from the slab and the fragment calculated apart, each neutral and as it stands. Kicks are tried until one that takes it off and one that doesn't lie within 6%. That assumes that a stronger kick never does less, which can fail where the atom runs into others or can take them with it. Where that seemed likely, a weaker kick was tried too.", "limits": "This is one site and one direction, and counts only the first flight. What leaves is taken to be neutral, and the electrons stay in their lowest state that was found. Their total spin is free to change, which a real flight may be too quick for, and would then cost more. There are no vibrations, which would spread the threshold, and no spin–orbit coupling, which would lower it for a heavy open-shell atom. It isn't the ion energy at which sputtering begins, since an ion passes on only part of its energy, and that has to be turned outwards.", "check_against_measurements": "Three thresholds in r²SCAN were checked against electron-beam damage. A threshold's largest part is the energy to free an atom, which was checked by 24 elements' cohesive energies, without zero-point or spin–orbit terms. In r²SCAN those are a mean of 0.36 eV (6%) off, and the differences between elements 0.51 eV (25%), of which 94% have the right sign. The three thresholds meet the marks that were set beforehand, and those differences miss theirs, of 20%. Neither check has a surface of this sort, so it's unchecked.", "slab": "Hf₂₈FH₁₅O₆₃, over 119 Å². The slab was cut from a glass that the learned potential PET-MAD-S 1.6 quenched from the melt, and that r²SCAN+rVV10 relaxed to zero stress. Its lower part is held, and carries three split water molecules. That potential placed the water, and annealed the slab, and r²SCAN+rVV10 then chose among several forms. Of the surface before its modification: This is one patch of 1.2 nm² of one glass, whose sites differ from each other and from other patches'. The modified layer is the lowest, in r²SCAN+rVV10 in our DFT code, of those that learned potentials proposed after 3,962 trial structures. A plasma leaves a layer that is less ordered, and often thicker. Its lattice is r²SCAN+rVV10's, from our DFT code. Its free atoms were relaxed in r²SCAN in VASP, to a largest force of 0.02 eV/Å.", "threshold_in_r²SCAN": {"eV": 12.2, "between_eV": [11.84, 12.49], "found": "as the middle of those two kicks, to within 2.7%", "the_Hf_leaves_just_above_it_as": "HfF(OH)₃"}, "the_kicked_atoms": {"about": "In r²SCAN, before the kick. Bonds are judged by distance, up to 1.25 times the covalent radii's sum, but none is counted between a compound's cations, and only one for an H on a non-metal. Bader's charges scatter by about 0.1 e between like atoms.", "kicked_mass_Da": 215.5, "depth_of_the_Hf_under_the_highest_atom_Å": 2.26, "bonds_to_the_rest_Å": {"Hf–O": [2.02, 2.14, 2.15, 2.19, 2.29]}, "bonds_within_the_group_Å": {"Hf–O": [2.17], "Hf–F": [1.97], "O–H": [0.96, 1.06]}, "Bader_charges_e": {"the_kicked_Hf": 2.69, "the_whole_group": 1.97, "mean_of_the_atoms_that_hold_it": {"O": -1.34}}, "the_slab's_gap_on_these_k_points_eV": 4.37}, "frozen_removal_energy": {"about": "The energy to take the kicked atoms far away with every atom frozen, theirs and the slab's, as single points on the r²SCAN structure. The slab and the free atoms are each neutral, and each the lowest that a few starting spins led to. The other methods start from r²SCAN's electronic states, and only rVV10 has long-range dispersion. Nothing relaxes, so it's more than a desorption energy.", "eV": {"r²SCAN": 20.61, "r²SCAN+rVV10": 20.97, "PBEsol": 20.12, "RPBE": 17.92, "HSE06": 20.87}, "the_methods": "agree that it costs energy", "spread_eV": 3.05, "spread_%_of_r²SCAN's": 14.8, "moments_in_r²SCAN_μB": {"free HfF(OH₂)": 1, "the slab that is left": 3.0}}, "trials_in_r²SCAN": [{"kick_eV": 10.06, "outcome": "the Hf turned back", "after_fs": 264, "steps_calculated": 292, "highest_rise_of_the_group's_centre_Å": 2.48, "drift_of_the_total_energy_%_of_the_kick": 10.3}, {"kick_eV": 11.84, "outcome": "HfF(OH)₃ hadn't come clear when the time ran out, though any bonds to the slab were stretched far or broken", "kicked_atoms_that_the_Hf_left_behind": ["H"], "after_fs": 522, "steps_calculated": 701, "highest_rise_of_the_group's_centre_Å": 3.94, "drift_of_the_total_energy_%_of_the_kick": 18.3}, {"kick_eV": 12.49, "outcome": "HfF(OH)₃ leaves", "kicked_atoms_that_the_Hf_left_behind": ["H"], "after_fs": 439, "steps_calculated": 537, "highest_rise_of_the_group's_centre_Å": 4.45, "binding_that_remains_eV": 0.03, "spare_eV": 0.03, "drift_of_the_total_energy_%_of_the_kick": 16.8}, {"kick_eV": 13.18, "outcome": "HfF(OH)₃ leaves", "kicked_atoms_that_the_Hf_left_behind": ["H"], "after_fs": 345, "steps_calculated": 410, "highest_rise_of_the_group's_centre_Å": 4.66, "binding_that_remains_eV": 0.07, "spare_eV": 0.48, "drift_of_the_total_energy_%_of_the_kick": 11.7}, {"kick_eV": 14.67, "outcome": "HfF(OH)₃ leaves", "kicked_atoms_that_the_Hf_left_behind": ["H"], "after_fs": 295, "steps_calculated": 319, "highest_rise_of_the_group's_centre_Å": 4.98, "binding_that_remains_eV": 0.05, "spare_eV": 1.59, "drift_of_the_total_energy_%_of_the_kick": 8.5}, {"kick_eV": 16.63, "outcome": "HfF(OH)₄ comes clear, but would fall back", "kicked_atoms_that_the_Hf_left_behind": ["H"], "after_fs": 257, "steps_calculated": 290, "highest_rise_of_the_group's_centre_Å": 4.76, "binding_that_remains_eV": 2.73, "spare_eV": -0.97, "drift_of_the_total_energy_%_of_the_kick": 6.2}, {"kick_eV": 17.26, "outcome": "HfF(OH)₄ comes clear, but would fall back", "kicked_atoms_that_the_Hf_left_behind": ["H"], "after_fs": 244, "steps_calculated": 271, "highest_rise_of_the_group's_centre_Å": 4.74, "kinetic_energy_along_the_normal_eV": 2.3, "binding_that_remains_eV": 3.34, "spare_eV": -1.23, "drift_of_the_total_energy_%_of_the_kick": 5.9}, {"kick_eV": 17.91, "outcome": "HfF(OH)₃ leaves", "kicked_atoms_that_the_Hf_left_behind": ["H"], "after_fs": 288, "steps_calculated": 324, "highest_rise_of_the_group's_centre_Å": 5.67, "kinetic_energy_along_the_normal_eV": 2.34, "binding_that_remains_eV": 0.1, "spare_eV": 2.03, "drift_of_the_total_energy_%_of_the_kick": 6.2}, {"kick_eV": 18.9, "outcome": "HfF(OH)₃ leaves", "kicked_atoms_that_the_Hf_left_behind": ["H"], "after_fs": 203, "steps_calculated": 214, "highest_rise_of_the_group's_centre_Å": 4.68, "kinetic_energy_along_the_normal_eV": 3.82, "binding_that_remains_eV": 0.18, "spare_eV": 3.44, "drift_of_the_total_energy_%_of_the_kick": 4.3}, {"kick_eV": 20.06, "outcome": "HfF(OH)₃ leaves", "kicked_atoms_that_the_Hf_left_behind": ["H"], "after_fs": 182, "steps_calculated": 171, "highest_rise_of_the_group's_centre_Å": 4.56, "kinetic_energy_along_the_normal_eV": 4.91, "binding_that_remains_eV": 0.27, "spare_eV": 4.4, "drift_of_the_total_energy_%_of_the_kick": 4.0}, {"kick_eV": 29.15, "outcome": "HfF(OH)₂(OH₂) leaves", "after_fs": 185, "steps_calculated": 156, "highest_rise_of_the_group's_centre_Å": 6.17, "kinetic_energy_along_the_normal_eV": 10.82, "spare_eV": 9.85, "gained_by_changes_of_spin_state_eV": 0.01, "drift_of_the_total_energy_%_of_the_kick": 1.7}], "the_slowest_flight_that_left": {"about": "In r²SCAN, after the kick of 12.49 eV. The rise, the kinetic energy and the pull are along the normal, for the centre of mass of the kicked atoms with any ligands that hung on them, less any that have broken away. Their moment is that within the PAW spheres, which hold only part of it.", "columns": ["fs", "rise_Å", "kinetic_energy_eV", "the_cell's_potential_energy_eV", "pull_back_eV_per_Å", "moment_μB"], "rows": [[16.3, 0.53, 10.23, 1.78, 6.52, 0.0], [34.3, 1.02, 6.79, 4.01, 7.12, 0.0], [56.94, 1.5, 4.15, 5.57, 1.94, 0.0], [85.05, 2.01, 3.19, 7.11, -2.54, 0.0], [119.46, 2.5, 1.45, 8.72, 2.48, 0.0], [176.87, 3.0, 0.47, 9.37, 2.47, 0.0], [249.08, 3.5, 0.62, 9.68, -0.6, 0.0], [320.67, 4.0, 0.22, 9.07, 0.71, 0.0]], "hardest_pull_eV_per_Å": 7.13, "at_a_rise_of_Å": 0.87, "as_HfF(OH)₃_comes_clear": {"angle_from_the_normal_deg": 58, "kinetic_energy_of_its_sideways_motion_eV": 0.62, "kinetic_energy_of_its_rotation_and_vibration_eV": 0.88, "kinetic_energy_of_the_slab_eV": 3.24, "largest_move_of_an_atom_of_the_slab_Å": 2.24}}, "tests_of_the_method": {"The frozen removal energy in r²SCAN on a shifted 2×2 mesh": {"eV": 20.61, "difference_eV": 0.0, "difference_%": 0.0}}, "structure": {"about": "In Å, with atoms counted from 0.", "cell": [[11.045, 0.0, 0.0], [-0.301, 10.819, 0.0], [0.0, 0.0, 27.4]], "symbols": ["O", "O", "O", "Hf", "Hf", "O", "O", "O", "Hf", "O", "Hf", "Hf", "O", "O", "O", "O", "O", "Hf", "O", "Hf", "Hf", "O", "O", "O", "O", "O", "O", "Hf", "O", "O", "Hf", "O", "Hf", "Hf", "O", "Hf", "O", "O", "O", "Hf", "O", "H", "H", "O", "H", "H", "O", "H", "H", "O", "Hf", "O", "O", "O", "O", "O", "Hf", "Hf", "O", "O", "Hf", "O", "O", "Hf", "O", "O", "O", "O", "Hf", "O", "Hf", "O", "Hf", "O", "O", "O", "O", "Hf", "O", "Hf", "O", "Hf", "Hf", "O", "O", "O", "O", "Hf", "O", "O", "O", "O", "Hf", "O", "H", "O", "O", "H", "O", "H", "H", "H", "H", "F", "H", "H", "H"], "positions": [[4.261, 1.958, 4.916], [9.528, 8.735, 4.066], [10.165, 4.413, 4.75], [1.026, 4.792, 4.981], [-0.088, 9.996, 4.558], [4.146, 7.474, 2.655], [6.901, 8.256, 4.61], [1.971, 3.436, 3.627], [3.057, 7.979, 4.209], [5.046, 4.194, 6.951], [2.333, 1.742, 4.914], [5.618, 2.347, 6.356], [9.872, 0.572, 5.287], [7.57, 2.533, 5.751], [1.544, 9.102, 3.87], [0.983, 5.385, 6.872], [2.018, 6.307, 4.3], [8.725, 8.243, 5.782], [9.403, 6.454, 6.39], [8.717, 4.309, 6.109], [5.617, 9.168, 6.042], [10.53, 9.066, 6.431], [4.279, 2.08, 8.061], [5.564, 0.263, 6.567], [1.72, 0.124, 5.932], [3.958, 7.954, 6.117], [6.887, 7.56, 6.973], [8.797, 1.012, 6.78], [7.66, 9.826, 6.836], [9.74, 2.813, 7.216], [-0.152, 6.857, 7.828], [7.726, 4.499, 7.956], [0.732, 10.249, 7.7], [0.517, 3.438, 7.92], [1.548, 3.061, 6.13], [6.206, 5.764, 7.69], [1.466, 8.172, 7.661], [6.846, 1.814, 8.203], [5.192, 9.052, 8.168], [3.387, 7.977, 8.179], [6.962, 5.309, 5.578], [6.879, 6.044, 4.958], [6.892, 8.544, 3.691], [1.034, 0.885, 3.479], [0.503, 1.544, 3.021], [2.618, 3.776, 3.006], [4.565, 9.685, 4.312], [4.377, 10.627, 4.22], [3.936, 6.808, 2.0], [4.184, 6.145, 8.35], [4.039, 3.94, 8.795], [9.411, 8.11, 8.809], [9.96, 0.192, 8.256], [10.294, 5.049, 8.603], [5.79, 4.364, 9.595], [2.779, 10.186, 8.567], [5.156, 0.307, 8.641], [7.379, 8.69, 8.748], [0.986, 1.495, 8.349], [3.83, 2.762, 10.601], [7.433, 3.17, 9.59], [-0.044, 3.154, 10.184], [0.413, 6.853, 9.918], [4.156, 4.951, 13.093], [6.792, 6.878, 9.443], [0.435, 9.918, 9.724], [4.452, 0.106, 10.538], [6.695, 10.458, 9.483], [10.758, 1.073, 9.986], [8.299, 4.731, 10.837], [10.272, 5.148, 10.586], [8.831, 1.776, 10.299], [2.251, 10.1, 10.741], [2.066, 4.071, 9.139], [6.469, 1.921, 10.978], [7.89, 8.731, 10.876], [2.996, 8.103, 10.244], [10.153, 8.624, 10.743], [5.774, 5.643, 11.881], [7.505, 6.663, 11.339], [5.411, 3.203, 13.181], [7.831, 0.206, 11.135], [4.719, 1.582, 11.927], [1.525, 1.216, 11.069], [9.555, 10.528, 11.354], [6.145, 10.96, 12.7], [0.784, 4.988, 11.833], [1.896, 3.328, 11.064], [9.528, 6.848, 11.596], [3.21, 5.172, 11.317], [3.079, 10.821, 12.678], [0.969, 8.627, 11.85], [1.924, 6.824, 11.383], [2.98, 6.799, 13.19], [2.855, 7.316, 13.991], [2.943, 3.02, 12.939], [7.21, 7.324, 13.29], [5.6, 5.18, 11.004], [5.525, 5.977, 14.423], [5.902, 10.127, 13.129], [7.94, 7.765, 13.736], [2.581, 2.946, 13.834], [2.403, 10.984, 13.347], [3.347, 4.683, 14.874], [6.291, 6.612, 14.065], [5.314, 6.059, 15.358], [6.355, 3.387, 13.09]], "held_atoms": [0, 1, 2, 3, 4, 5, 6, 7, 8, 9, 10, 11, 12, 13, 14, 15, 16, 17, 18, 19, 20, 21, 22, 23, 24, 25, 26, 27, 28, 29, 30, 31, 32, 33, 34, 35, 36, 37, 38, 39, 40, 41, 42, 43, 44, 45, 46, 47, 48], "kicked_atoms": [63, 98, 104, 105, 103], "direction_of_the_kick": [0, 0, 1], "moves_of_over_0.2_Å_by_the_end_of_the_trial_at_12.49_eV": {"O 54": [-0.15, -0.24, 0.03], "Hf 57": [-0.07, -0.15, 0.14], "O 59": [-0.08, -0.15, 1.21], "Hf 63": [-0.54, -1.95, 4.63], "O 71": [-0.03, -0.16, -0.22], "O 74": [0.13, -0.04, 0.24], "O 78": [-0.07, 1.06, 0.12], "Hf 79": [0.04, -0.16, 0.23], "O 80": [-1.82, -1.54, 3.17], "Hf 82": [0.2, -0.42, 0.17], "O 83": [0.09, -0.05, -0.17], "O 85": [0.28, -0.09, 0.19], "Hf 87": [-0.05, -0.17, 0.4], "O 88": [0.08, -0.12, -0.21], "O 89": [0.0, 0.23, 0.38], "O 90": [0.26, -0.34, 0.07], "O 93": [-1.18, -3.42, 5.14], "H 94": [-1.94, -4.26, 4.55], "O 95": [-1.78, -0.09, 0.26], "O 96": [0.66, -0.61, 0.17], "H 97": [-1.42, 0.3, 0.65], "O 98": [-0.67, -1.43, 2.96], "H 99": [0.58, 0.0, 0.38], "H 100": [0.0, -1.44, 0.43], "H 101": [-2.12, 0.6, -0.39], "H 102": [0.54, -0.66, 0.26], "F 103": [0.59, -2.92, 4.2], "H 104": [-1.08, 0.48, -1.44], "H 105": [0.42, -1.51, 1.62], "H 106": [-3.1, -2.61, 3.46]}}, "run_times": ["r²SCAN relaxation in VASP (107 atoms): 747 s on 32 vCPUs (AMD EPYC).", "single point in VASP (r²SCAN), 13 runs (97 to 107 atoms): 111 to 2,998 s each on 32 vCPUs (AMD EPYC, Intel Xeon).", "single points of a free atom or molecule in VASP, in several spin states (r²SCAN), 10 runs (5 to 10 atoms): 153 to 588 s each on 16 vCPUs (AMD EPYC, Intel Xeon).", "a leg of a r²SCAN trajectory in VASP, 37 runs (107 atoms): 259 to 4,964 s each on 32 vCPUs (AMD EPYC, Intel Xeon).", "single points in VASP (r²SCAN, r²SCAN+rVV10, PBEsol, RPBE), 2 runs (102 to 107 atoms): 219 to 480 s each on 32 vCPUs (AMD EPYC).", "single points of a free atom or molecule in VASP, in several spin states (r²SCAN, r²SCAN+rVV10, PBEsol, RPBE) (5 atoms): 218 s on 16 vCPUs (AMD EPYC).", "r²SCAN single point in VASP, with Bader's charges by critic2 (107 atoms): 133 s on 32 vCPUs (AMD EPYC).", "single points in VASP (r²SCAN, HSE06), 2 runs (102 to 107 atoms): 1,116 to 2,325 s each on 32 vCPUs (AMD EPYC).", "single points of a free atom or molecule in VASP, in several spin states (r²SCAN, HSE06) (5 atoms): 377 s on 16 vCPUs (AMD EPYC)."]}